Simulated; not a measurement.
{"formula": "K3CaHP2O8", "space_group": "C2/m", "property": "effective masses", "method": {"name": "r²SCAN without spin–orbit coupling or phonons, as the bare bands' conductivity masses, averaged over each edge's carriers at 300 K", "program": "The DFT code and BoltzTraP2 26.3.1", "known_error": "We have no test on bands as narrow as its holes', whose masses depend strongly on the functional, and whose real carriers often hop as small polarons, while in our tests the electrons' masses of 12 semiconductors were 8% off HSE06's."}, "notes": ["A carrier's mass is the harmonic mean over directions.", "The distance to the next band is the least at one k-point, among the states within 0.1 eV of the edge.", "The remaining notes are on the crystal's structure and ground state.", "The gap in r²SCAN is typically 20 to 30% too narrow, by our tests."], "structure": {"cell": {"a": 9.881, "b": 5.725, "c": 7.398, "beta": 94.57}, "sites": [["K", "2a", 0, 0, 0], ["K", "4i", 0.331, 0, 0.3125], ["Ca", "2c", 0, 0, 0.5], ["H", "2b", 0, 0.5, 0], ["P", "4i", 0.3396, 0, 0.7529], ["O", "4i", 0.1847, 0, 0.7204], ["O", "4i", 0.3789, 0, 0.9627], ["O", "8j", 0.099, 0.2801, 0.3281]], "relaxed_in": "r²SCAN", "starting_structure": "a calculated one from the Materials Project"}, "values": {"electron_mass_mₑ": 0.53, "electron_masses_by_direction_mₑ": {"at 29° from the normal to the ab plane": 0.5, "along b": 0.54, "at 29° from a": 0.54}, "electron_density_of_states_mass_mₑ": 0.52, "effective_density_of_conduction_states_at_300_K_per_cm3": 9.4e+18, "conduction_bottom_at": "Γ", "distance_to_the_next_conduction_band_eV": 1.29, "hole_mass_mₑ": 3.7, "hole_masses_by_direction_mₑ": {"along b": 2.4, "along a": 2.7, "normal to the ab plane": 43}, "hole_density_of_states_mass_mₑ": 5.5, "effective_density_of_valence_states_at_300_K_per_cm3": 3.3e+20, "valence_top_at": "Γ", "distance_to_the_next_valence_band_eV": 0.05}, "ground_state": {"method": "r²SCAN", "program": "dft", "energy_above_hull_meV_per_atom": 0, "magnetic_order": "none"}, "run_times": {"this_property": ["r²SCAN single point with band energies, 5 runs (15 atoms, 48 k-points): from 6 s (bands at 72 k-points) to 12 s (bands at 320 k-points) on 16 vCPUs (AMD EPYC), summing to 43 s.", "BoltzTraP2, band interpolation and Boltzmann transport (15 atoms, 6 bands, 468 irreducible k-points): 6 s on 4 vCPUs (Intel Xeon).", "Together these used 12 vCPU-minutes."]}}